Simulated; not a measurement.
{"formula": "Mo4ZnGaC2", "space_group": "P-6m2", "property": "plasma frequency and Fermi velocity", "method": {"name": "r²SCAN", "program": "The DFT code and BoltzTraP2 26.3.1", "known_error": "In our tests on 28 metals, its plasma frequencies missed the measured ones by 13% in the median and were mostly too high, most of all in the magnets Fe and FeSn, at 1.7 and 2.6 times the measured."}, "notes": ["BoltzTraP2 interpolated the bands from 364 irreducible k-points. The sums over the Fermi surface are at 300 K, without spin–orbit coupling. The plasma frequency is Drude's, unscreened. All electrons are taken to have one mean free path λ, which isn't calculated. Correlations that make electrons heavier are left out."], "structure": {"cell": {"a": 3.041, "c": 13.181}, "sites": [["Mo", "2g", 0, 0, 0.341], ["Mo", "2h", "1/3", "2/3", 0.1637], ["Zn", "1a", 0, 0, 0], ["Ga", "1d", "1/3", "2/3", 0.5], ["C", "2i", "2/3", "1/3", 0.2507]], "relaxed_in": "r²SCAN", "starting_structure": "a calculated one from the Open Quantum Materials Database"}, "values": {"plasma_frequency_eV": 4.55, "rms_fermi_velocity_1e5_m_per_s": 4.8, "resistivity_times_mean_free_path_1e-16_ohm_m2": 11.9, "lowest_plasma_frequency_eV": 2.33, "highest_plasma_frequency_eV": 5.33, "resistivity_times_mean_free_path_along_best_axis_1e-16_ohm_m2": 8.95, "resistivity_times_mean_free_path_along_worst_axis_1e-16_ohm_m2": 36.2}, "ground_state": {"method": "r²SCAN", "program": "dft", "energy_above_hull_meV_per_atom": 90, "magnetic_order": "none"}, "notes_on_the_results": {"notes": ["The plasma frequency is 5.33 eV in the ab plane and 2.33 along c, with a root mean square of 4.55. On their own k-mesh, these sums have 0.45 states per eV and atom at the Fermi level.", "The resistivity times λ is 8.95 × 10⁻¹⁶ Ω m² in the ab plane and 36.2 along c, with a harmonic mean of 11.9."]}, "run_times": {"this_property": ["r²SCAN single point with band energies, 2 runs (8 atoms, 507 k-points): 16 s (bands at 81 k-points) and 20 s (bands at 156 k-points) on 4 vCPUs (AMD EPYC).", "r²SCAN single point with band energies, 3 runs (8 atoms, 507 k-points): from 11 s (bands at 364 k-points) to 15 s (bands at 320 k-points) on 16 vCPUs (AMD EPYC), summing to 40 s.", "BoltzTraP2, band interpolation and Boltzmann transport, 3 runs (8 atoms, 6 bands): from 5 s (81 irreducible k-points) to 6 s (364 irreducible k-points) on 4 vCPUs (AMD EPYC), summing to 16 s.", "Together these used 14 vCPU-minutes."]}}